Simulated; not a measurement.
{"property": "capture of carriers at a defect's level", "host": "hafnon, HfSiO₄", "formula": "HfSiO4", "space_group": "I4_1/amd", "defect": "a vacancy of Si", "symbol": "v_Si", "level": "(-3/-4)", "method": "Every value is calculated by DFT, and not measured, in our plane-wave PAW DFT code. Each is under its method's name: the screened hybrid HSE06; DD-r²SCAN, which is r²SCAN with a share of 1/ε∞ = 0.269 of unscreened exact exchange; the middle-range hybrid HISS; or plain r²SCAN, whose gap is too narrow. The cell has 180 sites, on r²SCAN's lattice, with one mean-value k-point and smooth cutoffs centred on 510 eV (HSE06 and HISS) and 540 eV (DD-r²SCAN and r²SCAN). Each charge's start came from a search of many sites, shapes and spins in r²SCAN and HSE06, on an earlier build. HSE06 relaxed those starts. To find two states that a downhill path joins, one charge's structure is then given the other charge and relaxed. Each method relaxed both states at those spins, and followed each along the line through the minima, with closed shells kept unpolarised. Lower electronic states were searched for at both minima's structures, and not at the other points. The points take a looser SCF tolerance than the default, which moved a test's energy by under 0.2 meV. Where the carrier leaves its orbital on the defect, the difference of the two curves is extended as a straight line. Levels have Kumagai and Oba's correction (Phys. Rev. B 89, 195205), and count from that method's own band edges. The ions beyond the cell are added, as a second vibration that a point charge displaces, to the relaxation energies, Huang–Rhys factors, light, barriers and cross-sections. Cross-sections follow Alkauskas, Yan and Van de Walle (Phys. Rev. B 90, 075202), on each method's anharmonic curves. All take HSE06's electron–phonon coupling with the bands within 26 meV of the edge, uncorrected for the cell's charge, and a point charge's Sommerfeld factor at HSE06's harmonic mean mass. That analysis is by our own code. There is no spin–orbit coupling, dispersion term, vibrational entropy or narrowing of the gap by vibrations.", "lab_check": {"result": "This kind missed most of the marks that were set before it was compared with measurements. Only its levels passed. The figures are HSE06's, mostly for Si, Ge and GaN, and no gate oxide or silicon nitride was checked.", "levels": "Passed in HSE06 and DD-r²SCAN, and missed in the other two. 55 of 57 were found, and missed by 0.13 eV on average (10% of the gap), and by up to 0.67. DD-r²SCAN's missed by 0.13, HISS's by 0.18 and r²SCAN's by 0.28. Differences within a host missed by 0.14 eV, which is 90% of their mean size, though those over 0.2 eV had the right sign in 93% of pairs. The only three in oxides (Ga₂O₃ and ZnO) were all about 0.4 eV too shallow (34 to 71% of their depth). HSE06's gaps of GaN and AlN are 8% too narrow, and the other hybrids' 5 to 16% too wide. Oxides' gaps may be further off.", "relaxation_energies": "Missed. 20 were too large by 0.17 eV on average (53% of the measured mean), as an offset and not a factor, and the other hybrids' were larger still. In GaN about 0.07 eV of that comes from how the measured ones are defined. Changes within a host were good to 28%, and those over 0.1 eV had the right sign in 96% of pairs. Ten phonon energies were 37% too low, largely as they leave out the ions beyond the cell.", "light": "Missed. All 16 energies were too low, by 0.45 eV on average (17%; DD-r²SCAN's missed by 12% and HISS's by 11%) and by up to 1.3 in ZnO, though changes over 0.2 eV within a host all had the right sign. Ten widths in GaN were within 11% on average, but their order was unreliable.", "cross_sections": "Missed badly. 30 of 44 got a value. The 16 that release under three times their relaxation energy were off by a median factor of 10, and by up to 10⁵. The other 14 were off by a median factor of about 6,000, and by up to 10¹⁰ or more, nearly all too low, as were all 7 at attractive centres.", "barriers": "Missed. The cross-sections' own had a value for only 11, which missed by 0.02 eV on average, or as much as their size. Of the 16 classical barriers on the curves, 8 were under 0.1 eV, and the rest were 0.12 to 2.3 eV. So a high barrier or a small cross-section here doesn't show that the real capture is slow."}, "known_error": "A random sample, of 69 levels of 25 defects, was repeated in HSE06 in a cell about twice as large, at one k-point. In gaps over 2 eV the levels moved by 0.3% of the gap on average, the relaxation energies by 1.5% of their mean and the barriers by 5% of theirs. In narrower gaps those were 1.3%, 7% and 27%, the last mostly in a few cases. Cross-sections typically moved under twofold, but at worst by over 10⁵ (in Ge). By the later, fuller set of those repeats, about one in nine distances between the minima, and one in seven Huang–Rhys factors, moved by 10% or more. Searching 26 crossings in all coordinates changed their barriers by about 20% of their mean, and lowered 5 by over 0.1 eV. In a small cell, VASP's HSE06 repeated 172 sums of the two relaxation energies to 0.3% of their mean in the wider gaps, and to 0.5% in the narrower. In one more it ended in another electronic state, and was 55% higher. A barrier that rests on an extended curve is rough. Searching 61 defects again, with three times the random moves, found a lower state at 7 of their 183 stable charges (4%).", "definitions": "Q is the mass-weighted distance along the straight line from the higher charge's minimum (x = 0) to the lower's (x = 1). A charge's relaxation energy is its energy at the other's structure above its own minimum. Its phonon energy is from the cell's curvature along Q about that minimum, and its Huang–Rhys factor counts the phonons in its relaxation. A barrier on the curves is the least classical energy at which the two states meet, with the carrier at its band's edge. Tunnelling or a crossing off the line can make a real activation energy far lower, and a repulsive centre's field adds to it. Marcus's is (released − λ)²/4λ, for the mean relaxation energy λ, where the two are within twofold. A capture is inverted if it releases more than the final charge's relaxation energy. Light's energies are vertical ones, between the level and that band's edge. They're given where they lie in the gap and both charges keep the carrier on the defect, and don't show that it glows. A width is at half height, for a Gaussian. It takes one vibration along the line for all those in the cell, and so is narrower than they would give wherever soft and stiff ones both take part. A cross-section is for direct capture by many phonons alone, into one final structure, and is the coefficient over √(3kT/m), with the density-of-states mass. It leaves out capture through excited or hydrogen-like states, other vibrations, Auger capture and light, so a real one can be far larger. The carrier is taken to be in its band, though many oxides trap holes by themselves. A host's atom between the sites, with an empty site beside it, has sometimes just swung aside by about 1 Å, with its bonds whole. A small v is a vacancy.", "notes_with_values_in_HSE06_unless_they_name_another_method": ["Some of these results are doubtful; see the notes after them."], "band_gap_eV": {"HSE06": 7.24, "DD-r²SCAN": 8.59, "HISS": 8.21, "r²SCAN": 5.99}, "level_above_valence_band_eV": {"HSE06": 3.06, "DD-r²SCAN": 3.94, "HISS": 3.8, "r²SCAN": 2.24}, "distance_between_the_minima_u½Å": {"HSE06": 4.64, "DD-r²SCAN": 4.62, "HISS": 4.65, "r²SCAN": 4.32}, "longest_move_of_an_atom_Å": {"HSE06": 0.28, "DD-r²SCAN": 0.27, "HISS": 0.28, "r²SCAN": 0.26}, "part_of_each_relaxation_energy_from_ions_beyond_the_cell_eV": 0.31, "states": [{"charge": -3, "net_spin_μB": 1, "structure_in_HSE06": "A 4-fold site of Si is empty.", "relaxation_energy_eV": {"HSE06": 1.46, "DD-r²SCAN": 1.72, "HISS": 1.78, "r²SCAN": 0.99}, "phonon_energy_meV": {"HSE06": 24, "DD-r²SCAN": 25, "HISS": 25, "r²SCAN": 22}, "Huang_Rhys_factor": {"HSE06": 52.0, "DD-r²SCAN": 61.0, "HISS": 63.0, "r²SCAN": 34.0}}, {"charge": -4, "net_spin_μB": 0, "structure_in_HSE06": "A 4-fold site of Si is empty.", "relaxation_energy_eV": {"HSE06": 1.7, "DD-r²SCAN": 1.78, "HISS": 1.8, "r²SCAN": 1.51}, "phonon_energy_meV": {"HSE06": 24, "DD-r²SCAN": 25, "HISS": 25, "r²SCAN": 24}, "Huang_Rhys_factor": {"HSE06": 62.0, "DD-r²SCAN": 63.0, "HISS": 64.0, "r²SCAN": 54.0}}], "electron_capture": {"reaction": "v_Si(-3) + e⁻ → v_Si(-4)", "centre": "repulsive", "energy_released_eV": {"HSE06": 4.19, "DD-r²SCAN": 4.65, "HISS": 4.41, "r²SCAN": 3.76}, "Marcus's_barrier_eV": {"HSE06": 1.07, "DD-r²SCAN": 1.2, "HISS": 0.95, "r²SCAN": 1.25}, "emitted_light_eV": {"HSE06": 2.49, "DD-r²SCAN": 2.87, "HISS": 2.6, "r²SCAN": 2.25}, "its_width_at_0_K_eV": {"HSE06": 0.58, "DD-r²SCAN": 0.59, "HISS": 0.59, "r²SCAN": 0.57}, "absorbed_light_that_frees_the_carrier_eV": {"HSE06": 5.65, "DD-r²SCAN": 6.37, "HISS": 6.19, "r²SCAN": 4.75}, "doubts_on_the_cross_section": "A point charge overstates the repulsion of so heavy or weakly screened a carrier.", "direct_multiphonon_cross_section_at_300_K_cm²": {"HSE06": "under 1e-24", "DD-r²SCAN": "under 1e-24", "HISS": "under 1e-24", "r²SCAN": "under 1e-24"}, "in_HSE06": {"coupling_eV_per_u½Å": 0.0062, "coupling_taken_at": "v_Si(-3)", "Sommerfeld_factor_at_300_K": 1e-10}}, "hole_capture": {"reaction": "v_Si(-4) + h⁺ → v_Si(-3)", "centre": "attractive", "energy_released_eV": {"HSE06": 3.06, "DD-r²SCAN": 3.94, "HISS": 3.8, "r²SCAN": 2.24}, "barrier_rests_on_an_extended_curve_in": "HSE06, DD-r²SCAN and HISS", "barrier_on_the_curves_eV": {"r²SCAN": "not found, as the level stops moving"}, "Marcus's_barrier_eV": {"HSE06": 0.34, "DD-r²SCAN": 0.68, "HISS": 0.56, "r²SCAN": 0.19}, "emitted_light_eV": {"HSE06": 1.59, "DD-r²SCAN": 2.21, "HISS": 2.02, "r²SCAN": 1.24}, "its_width_at_0_K_eV": {"DD-r²SCAN": 0.55, "HISS": 0.57, "r²SCAN": 0.42}, "absorbed_light_that_frees_the_carrier_eV": {"HSE06": 4.75, "DD-r²SCAN": 5.72, "HISS": 5.61, "r²SCAN": 3.75}, "doubts_on_the_cross_section": "The coupling along the line is very weak, as it is where symmetry forbids it, so other vibrations, or a band just past the edge, may carry the capture. An attractive centre often captures much faster through its hydrogen-like states.", "direct_multiphonon_cross_section_at_300_K_cm²": {"HSE06": 5.4e-20, "DD-r²SCAN": 2.2e-24, "HISS": 1.3e-22}, "its_range_among_the_hybrids_in_decades": 4.4, "in_HSE06": {"coupling_eV_per_u½Å": 0.0005, "coupling_taken_at": "v_Si(-3)", "Sommerfeld_factor_at_300_K": 84.0, "coefficient_at_300_K_cm³_per_s": 3.3e-13, "cross_section_cm²": {"150 K": 9.6e-21, "450 K": 2.7e-19}, "its_activation_energy_near_300_K_eV": 0.09}}, "agreement_between_methods": {"the_level_lies": {"in the gap's lower half": "HSE06, DD-r²SCAN, HISS and r²SCAN"}, "the_lower_barrier_on_the_curves_is": {"the hole's": "HSE06, DD-r²SCAN and HISS"}, "the_electron's_capture_is": {"inverted": "HSE06, DD-r²SCAN, HISS and r²SCAN"}, "the_hole's_capture_is": {"inverted": "HSE06, DD-r²SCAN, HISS and r²SCAN"}, "range_of_λ_among_the_hybrids_as_percent_of_its_mean": 12}, "atoms_in_HSE06": {"orbital_that_takes_the_carrier": "By Löwdin's projections at x = 0.5 and one k-point, which can make like atoms differ, it has 73% on O4 (mostly p) and 6% on O5 (mostly p), and 1% on the half of the atoms that is furthest from the defect.", "bonds_and_near_distances_that_change_most_Å_from_-3_to_-4": ["Hf2–O7 2.417 → 2.687", "O8–Hf2 2.419 → 2.687", "Hf2–O4 2.129 → 1.965", "O6–Hf2 2.108 → 2.262", "Hf3–O4 2.048 → 1.901", "O9–Hf3 2.108 → 2.247", "O3–O2 3.012 → 2.949", "O3–O1 3.009 → 2.949", "O4–O2 3.005 → 2.949"], "shortest_distances_between_a_vacancy's_neighbours_Å": ["O–O 2.60 → 2.65 (2.43 in the perfect crystal)", "O–O 2.62 → 2.65 (2.43 in the perfect crystal)", "O–O 3.00 → 2.95 (2.75 in the perfect crystal)", "O–O 3.00 → 2.95 (2.75 in the perfect crystal)", "O–O 3.01 → 2.95 (2.75 in the perfect crystal)", "O–O 3.01 → 2.95 (2.75 in the perfect crystal)"], "columns": "atom | place at x = 0, in Å from the defect's middle | move to x = 1, in Å | moments at x = 0 and 1, in μB | Bader charges likewise", "nearest_atoms": ["O1 | 0.04 -1.31 1.12 | -0.04 -0.02 0.02 | 0.01 0.00 | -1.24 -1.24", "O2 | 0.05 1.31 1.12 | -0.04 0.01 0.02 | 0.01 0.00 | -1.25 -1.24", "O3 | -1.29 0.00 -1.24 | -0.04 0.00 0.10 | 0.01 0.00 | -1.23 -1.24", "O4 | 1.31 0.00 -1.27 | 0.01 0.00 0.13 | 0.82 0.00 | -0.75 -1.24", "Hf1 | 0.01 0.00 2.60 | -0.01 0.00 -0.01 | 0.00 0.00 | 2.81 2.80", "Hf2 | -0.13 0.00 -2.84 | 0.13 0.00 0.24 | 0.01 0.00 | 2.82 2.80", "Hf3 | 3.35 0.00 -1.50 | -0.16 0.00 -0.04 | 0.02 0.00 | 2.81 2.77", "O5 | 2.07 0.00 -3.37 | 0.02 0.00 -0.11 | 0.08 0.00 | -1.51 -1.57", "O6 | -2.12 0.01 -3.52 | 0.04 0.00 0.05 | 0.00 0.00 | -1.56 -1.57", "O7 | -0.01 1.23 -4.92 | 0.02 0.03 -0.05 | 0.00 0.00 | -1.55 -1.55", "O8 | -0.02 -1.23 -4.92 | 0.02 -0.03 -0.05 | 0.00 0.00 | -1.55 -1.55", "O9 | 5.41 -0.01 -1.08 | -0.02 0.00 -0.02 | 0.00 0.00 | -1.54 -1.56"]}, "curves_in_HSE06": {"columns": "x | Q in u½Å | the cell's energy in eV above its own minimum, of v_Si(-3) | of v_Si(-4). Brackets mark a point that the curve leaves out, as one charge's electrons are changing their state there or before it, and a dash one that wasn't obtained.", "points": ["-1.25 | -5.82 | 2.617 | 7.284", "-0.94 | -4.36 | 1.415 | 5.321", "-0.63 | -2.92 | 0.613 | 3.719", "-0.32 | -1.48 | 0.152 | 2.424", "0.00 | 0.00 | 0.000 | 1.393", "0.25 | 1.16 | 0.087 | 0.786", "0.50 | 2.32 | 0.337 | 0.352", "0.75 | 3.48 | 0.721 | 0.089", "1.00 | 4.64 | (1.158) | 0.000", "1.31 | 6.10 | (1.417) | 0.147", "1.63 | 7.57 | – | 0.612", "1.94 | 9.02 | – | 1.416", "2.26 | 10.49 | – | 2.619"]}, "host_crystal": {"primitive_cell_Å": ["3.2906 3.2906 2.9854", "-3.2906 -3.2906 2.9854", "3.2906 -3.2906 -2.9854"], "supercell_matrix": [[3, 1, 1], [-1, 0, 2], [-2, -3, -2]], "nearest_image_Å": 13.7, "means_over_directions_in_r²SCAN": {"optical_permittivity": 3.72, "static_permittivity": 11.6, "mean_longitudinal_optical_phonon_meV": 95}, "masses_of_one_band_and_valley_in_HSE06": {"electron": {"density_of_states": 6.1, "harmonic_mean": 2.6}, "hole": {"density_of_states": 3.6, "harmonic_mean": 2.3}}}, "notes_on_the_results": {"notes_with_values_in_HSE06_unless_they_name_another_method": ["v_Si(-3) is never the lowest charge (a negative U), by at least 0.16 eV: -1 and -4 are equal at 3.05 eV from the valence band's edge.", "This v_Si(-4) lies 0.17 eV above the lowest that was found at that charge, and so is metastable. The level between the two charges' lowest states is at 2.89 eV from the valence band's edge.", "In HSE06 the carrier changes its orbital on the defect between the minima. The curves keep to one orbital, so barriers beyond that change are less sure.", "In r²SCAN the level stops moving along the line before it reaches the valence band. An excited state, which an extended curve may follow, or other motions could still take it there, so this doesn't show that holes are captured slowly.", "In r²SCAN the carrier moves to other atoms on the way to the valence band, and the curves follow it. Its first orbital might still reach the band."]}, "run_times": ["HSE06 relaxation and search for lower electronic states in our DFT code, 4 runs (179 atoms): 33 to 72 s each on one H200.", "HSE06 in our DFT code: both charges' relaxations, the points of both curves, and the searches for lower electronic states (179 atoms): 278 s on one H200.", "HSE06 relaxation of the perfect supercell, and band edges in the primitive cell, in our DFT code (180 atoms): 23 s on one H200.", "HSE06 electron–phonon couplings with the band edges in our DFT code (179 atoms): 263 s on one H200.", "DD-r²SCAN in our DFT code: both charges' relaxations, the points of both curves, and the searches for lower electronic states (179 atoms): 354 s on one H200.", "DD-r²SCAN relaxation of the perfect supercell, and band edges in the primitive cell, in our DFT code (180 atoms): 21 s on one H200.", "HISS in our DFT code: both charges' relaxations, the points of both curves, and the searches for lower electronic states (179 atoms): 349 s on one H200.", "HISS relaxation of the perfect supercell, and band edges in the primitive cell, in our DFT code (180 atoms): 57 s on one H200.", "r²SCAN in our DFT code: both charges' relaxations, the points of both curves, and the searches for lower electronic states (179 atoms): 1,260 s on 32 vCPUs (AMD EPYC).", "r²SCAN relaxation of the perfect supercell, and band edges in the primitive cell, in our DFT code (180 atoms): 29 s on 32 vCPUs (AMD EPYC)."]}